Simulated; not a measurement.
{"formula": "GeTe2", "space_group": "I-42d", "property": "surface energy and band edges", "of": {"face": "(0 0 1)", "terminations": ["Ge, with 2 Te at 1.34 Å beneath it as cut", "2 Te, with Ge at 1.34 Å beneath it as cut"]}, "method": {"name": "r²SCAN+rVV10 on a slab, with HSE06 for the band edges that are marked so", "program": "dft", "known_error": "In our tests on ten faces, ionisation energies were on average 0.4 eV off in HSE06 and 0.8 in r²SCAN, and up to 1.1 and 1.7 too low (MgO), and seven faces' affinities 0.3 and 0.4 eV off on average, and up to 0.9 and 1.2; the surface energy is untested."}, "notes": ["The cut breaks 5.3 Ge–Te (2.60 Å) bonds per nm², for the two new faces together.", "The slab's two sides differ, so its energy and stress are their means, and any pair of numbers is in the order of the terminations.", "The slab is bare and stoichiometric. A learned potential (PET-OMat) chose its cut and starting positions, from which r²SCAN+rVV10 relaxed it, with its middle held. A reconstruction may have been missed.", "The remaining notes are on the crystal's structure and ground state.", "With spin–orbit coupling a gap in r²SCAN+rVV10 is usually too narrow, so it needn't be nearer the real one than the gap without."], "caution": "Some of these results are doubtful; see the notes after them.", "values": {"mean_surface_energy_J_per_m2": 0.43, "ionisation_energy_eV": [5.27, 5.14], "electron_affinity_eV": [4.87, 4.74], "ionisation_energy_hse06_eV": [5.47, 5.33], "electron_affinity_hse06_eV": [4.68, 4.54], "mean_tensile_surface_stress_averaged_over_directions_N_per_m": 0.5, "outer_atoms_move_out_from_slab_middle_A": [{"Ge": -1.22}, {"Te": 0.25}]}, "structure": {"cell": {"a": 6.147, "c": 10.747}, "sites": [["Ge", "4a", 0, 0, 0], ["Te", "8d", 0.2611, 0.25, 0.125]], "relaxed_in": "r²SCAN+rVV10", "starting_structure": "a calculated one from the Alexandria database", "slab": {"atoms": 24, "thickness_A": 21.5, "surface_cell": {"a": 6.15, "b": 6.15, "gamma": 90.0}}}, "ground_state": {"method": "r²SCAN+rVV10", "program": "dft", "energy_above_hull_meV_per_atom": 25, "magnetic_order": "none"}, "notes_on_the_results": {"notes": ["Relaxing forms new Te–Te bonds of 2.75 Å.", "It moves Ge atoms by up to 2.1 Å, so the values are of a face that has rearranged, and may no longer end as it was cut.", "The values leave out spin–orbit coupling, which takes the crystal's gap from 0.40 to 0.23 eV, and can move both band edges.", "Another cut of this face gives 0.37 J/m², as the mean of its two sides.", "The remaining notes are on the crystal's structure and ground state.", "In r²SCAN+rVV10, a gap as narrow as this crystal's is often half the real one, or less."]}, "run_times": {"this_property": ["The learned potential PET-OMat, first guess at the structure, which DFT may not use (6 atoms): 10 s on 4 vCPUs (AMD EPYC).", "The learned potential PET-OMat, screening and relaxations of candidate slabs, 3 runs (at most 128 atoms): from 54 s (1 face) to 5.8 min (13 faces) on 16 vCPUs, summing to 8.2 min.", "r²SCAN+rVV10 single point, 24 runs: from 16 s (30 atoms, 6 k-points, cell with vacuum) to 3.1 min (48 atoms, 40 k-points, cell with vacuum) on 16 vCPUs (AMD EPYC), summing to 22 min.", "r²SCAN+rVV10 single point, 7 runs: from 21 s (12 atoms, 112 k-points) to 2.7 min (30 atoms, 15 k-points, cell with vacuum) on 4 vCPUs, summing to 6.6 min.", "r²SCAN+rVV10 single point (36 atoms, 15 k-points, cell with vacuum): 4 s on one H100 GPU.", "r²SCAN+rVV10 relaxation in a fixed cell, 11 runs (cell with vacuum): from 45 s (18 atoms, 16 k-points, 8 steps) to 1.9 min (48 atoms, 8 k-points, 8 steps) on 16 vCPUs (AMD EPYC), summing to 15 min.", "r²SCAN+rVV10 relaxation in a fixed cell (30 atoms, 12 k-points, cell with vacuum, 7 steps): 2.2 min on 4 vCPUs (AMD EPYC).", "r²SCAN+rVV10 single point with band energies, 6 runs (cell with vacuum): from 50 s (24 atoms, 25 k-points, bands at 20 k-points) to 2.5 min (48 atoms, 16 k-points, bands at 20 k-points) on 16 vCPUs (AMD EPYC), summing to 11 min.", "r²SCAN+rVV10 single point with band energies, 2 runs (6 atoms, bands at 1 k-point): 13 s (75 k-points) and 16 s (5×5×5 k-mesh) on 4 vCPUs (AMD EPYC).", "HSE06 single point with band energies (6 atoms, 75 k-points, bands at 3 k-points): 19 s on 16 vCPUs (AMD EPYC).", "HSE06 single point, 5 runs (cell with vacuum): from 12 min (18 atoms, 9 k-points) to 46 min (30 atoms, 6 k-points) on 16 vCPUs (AMD EPYC), summing to 2.6 h.", "HSE06 single point, unfinished (36 atoms, 6 k-points, cell with vacuum): 5.0 h on 16 vCPUs (AMD EPYC).", "Together these used 137 vCPU-hours and 4 s of an H100.", "These runs were for 6 cuts of its faces together."]}}